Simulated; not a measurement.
{"material": "amorphous SiO₂/largely crystalline HfO₂ with an oxide layer of 75% Pb and 25% Cs", "family": "dipole layers between amorphous silica and largely crystalline hafnia", "design": {"dopant": "Cs", "codopant": "Pb", "share": 75}, "added_cations_1e14_per_cm2": {"Cs": 1.81, "Pb": 5.44}, "method": "Learned potentials made this structure. NEP89 quenched the two films, and PET-MAD relaxed them, and then, with every mass set to 25 u, melted the middle of the stack at 5000 K, held it at 3200 K for 4.5 ps, cooled it to 1400 K in 9 ps and then to 100 K, and relaxed it. r²SCAN at 500 eV (PAW, Γ point, dipole correction) then relaxed it for up to 12 steps, towards 0.12 eV/Å. Atoms tagged 0 stayed where the potentials put them, and those tagged 2 moved as one body. The undoped stacks' and crystalline oxides' values were calculated beforehand in the DFT code, with the same PAW files. A threshold shift is the vacuum step of a blank, which is the same stack with a layer of HfO₂, less this stack's.", "check_against_measurements": "This method missed its check: for six elements, differences between mean shifts were 0.32 V off, where 0.25 was allowed and predicting no change gives 0.44. That supports a large change's direction, and not its size. The other quantities are unchecked. No measured shift was compared for Cs. No measured shift was compared for Pb.", "limits": "There is no silicon channel, gate metal or fixed charge, and the layer was put at the interface by hand. The potentials have no explicit long-range electrostatics. PET-MAD's energies favour large dipoles more than r²SCAN's do, so it probably exaggerates differences between layers. The slab's free faces can set its gap. The melt's height is fixed by an assumed volume for each oxide, which the added thickness mostly repeats.", "note": "This is one small glass. Its step scatters from glass to glass by 0.6 to 1.2 V, depending on the layer, so only the mean of many is a prediction. A state's shares are as the DFT code divides it among the atoms, and another division would give other shares.", "zero_of_the_shifts": "The blank only adds HfO₂ to HfO₂, which should shift nothing, yet its vacuum step lies 0.26 ± 0.05 V from that of the stack with no layer, for an unknown cause. So the zero of these shifts is unsure by about that much, and those from the blank were mostly more negative than the measured ones.", "threshold_shift_of_all_cells_V": {"mean": -1.32, "standard_error": 0.08, "cells": 127, "mean_from_the_stack_with_no_layer": -1.052}, "r2SCAN": {"vacuum_step_hafnia_less_silica_eV": -0.9, "slab_gap_eV": 3.38, "highest_filled_state_shares": {"Si": 0.0, "O": 0.95, "Hf": 0.05, "Cs": 0.0, "Pb": 0.0}, "lowest_empty_state_shares": {"Si": 0.01, "O": 0.39, "Hf": 0.05, "Cs": 0.02, "Pb": 0.53}, "threshold_shift_V": -0.953, "largest_force_left_eV_per_angstrom": 0.099, "dopants": {"Cs": {"effective_coordination_number": 6.4, "oxygen_bond_angstrom": 3.17, "share_of_its_oxygens_on_Si": 0.38, "share_of_its_oxygens_on_Hf": 0.62}, "Pb": {"effective_coordination_number": 3.44, "oxygen_bond_angstrom": 2.352, "share_of_its_oxygens_on_Si": 0.44, "share_of_its_oxygens_on_Hf": 0.56}}, "Si_O_Si_bridges": 44, "oxygens_on_one_Si": 8, "O_O_bonds": 0}, "structure_from_the_learned_potentials": {"cell_angstrom": [10.5, 10.5, 30.0], "elements": "Si Si Si O O O O O Si O O O O O O O O O Si O Si O O O Si O O O O O Si O Si O O Si Si O Si Si Si O O O Si O O O Si O O Si O Si Si O O O O O O O O Si O O O Si Si O Si Si Hf O O Hf Hf O Hf O O O O O O Hf O Hf O Hf Hf O O Hf Hf O O O O Hf O O Hf O O O O Hf Hf Hf O Hf O O O O O Hf O O O O O Hf O Hf Hf O Hf O O O Hf O Hf O O O O O Hf O O O O O Cs O Pb O O O O Pb Cs Pb Pb Pb Pb", "tags": "101000110010010110110100101010110101100011110110011011010001100101011000122122212221121222221212122211121121112211112121112121221111222221211121111111111111111", "positions_angstrom": [[4.815, 8.028, 11.494], [5.356, 6.507, 5.99], [5.578, 1.514, 9.323], [4.18, 5.397, 5.829], [1.628, 4.806, 5.757], [1.114, 8.47, 7.924], [4.844, 2.388, 10.515], [4.612, 4.028, 12.632], [8.049, 5.33, 6.202], [6.78, 2.412, 8.654], [0.468, 1.695, 12.759], [6.089, 2.103, 6.138], [2.906, 4.525, 8.053], [3.18, 1.882, 12.571], [0.042, 10.028, 6.125], [0.089, 4.546, 12.084], [4.886, 6.59, 12.279], [6.75, 5.894, 5.396], [2.743, 5.626, 9.251], [6.96, 3.687, 14.622], [1.043, 8.726, 6.332], [5.439, 7.87, 9.974], [2.514, 9.02, 5.772], [9.442, 9.755, 8.458], [0.466, 1.869, 9.617], [4.476, 9.098, 7.676], [3.238, 8.335, 11.23], [7.927, 3.803, 6.71], [1.956, 10.104, 12.575], [8.487, 1.21, 6.907], [0.232, 4.702, 10.52], [1.697, 1.167, 10.447], [0.017, 8.71, 9.082], [0.519, 6.464, 14.787], [3.513, 2.834, 6.116], [1.838, 1.144, 12.065], [9.443, 1.414, 12.158], [0.571, 7.324, 5.671], [4.574, 1.642, 6.489], [4.758, 7.742, 8.51], [4.619, 2.499, 12.093], [9.603, 1.609, 10.52], [5.699, 9.041, 12.345], [5.817, 1.803, 12.942], [0.358, 5.767, 6.11], [0.802, 3.424, 9.698], [0.767, 9.128, 10.434], [5.62, 6.753, 7.572], [9.351, 6.058, 8.636], [1.303, 5.854, 10.0], [9.243, 5.003, 9.844], [4.083, 9.208, 6.095], [3.62, 5.129, 10.53], [1.745, 6.828, 13.798], [9.804, 0.37, 7.329], [9.567, 7.46, 9.399], [4.896, 7.964, 5.37], [0.142, 5.61, 7.731], [4.504, 1.344, 8.094], [6.141, 0.175, 9.926], [2.612, 5.597, 13.136], [0.369, 1.413, 8.034], [4.37, 0.25, 5.671], [3.857, 5.348, 12.104], [9.456, 5.36, 5.375], [1.052, 7.65, 12.567], [3.315, 7.041, 8.676], [1.752, 8.774, 11.661], [7.074, 2.276, 13.883], [8.207, 6.273, 7.522], [3.06, 4.377, 6.43], [7.349, 2.369, 7.118], [4.7, 2.091, 20.263], [9.946, 5.132, 24.573], [6.449, 7.939, 24.629], [8.17, 5.713, 20.083], [1.199, 9.09, 24.198], [9.948, 10.382, 24.574], [8.196, 3.839, 24.202], [0.431, 0.46, 18.687], [1.198, 7.62, 22.807], [1.196, 5.096, 22.615], [2.946, 5.132, 24.569], [8.315, 8.23, 19.729], [6.371, 1.192, 20.961], [2.948, 1.256, 23.099], [5.959, 9.093, 19.374], [8.199, 9.089, 24.202], [6.444, 2.689, 24.63], [6.446, 1.253, 23.104], [1.197, 3.84, 24.197], [8.195, 2.368, 22.816], [8.738, 9.103, 17.048], [2.948, 6.506, 23.099], [9.456, 2.141, 19.388], [4.706, 10.345, 22.616], [10.003, 6.017, 20.919], [2.948, 7.942, 24.624], [4.703, 5.096, 22.617], [4.698, 3.84, 24.199], [4.727, 1.129, 18.595], [9.098, 2.152, 17.384], [1.106, 4.934, 20.47], [8.198, 7.619, 22.813], [9.564, 4.599, 15.936], [7.142, 1.053, 14.978], [8.196, 5.093, 22.619], [4.805, 5.96, 19.921], [9.78, 6.469, 16.5], [9.828, 9.233, 18.716], [4.7, 7.62, 22.811], [9.945, 1.254, 23.102], [2.818, 6.328, 20.809], [0.643, 8.702, 20.223], [0.749, 8.092, 17.537], [6.44, 6.369, 21.017], [8.196, 10.344, 22.619], [7.308, 9.856, 20.575], [6.447, 5.13, 24.576], [6.408, 6.101, 18.575], [7.903, 6.848, 16.036], [0.64, 3.216, 19.69], [1.196, 10.345, 22.615], [2.053, 7.578, 19.125], [9.95, 7.941, 24.625], [4.44, 9.7, 18.132], [4.701, 9.09, 24.2], [1.195, 2.369, 22.808], [7.196, 7.798, 17.749], [3.492, 10.158, 16.387], [2.949, 1.376, 20.938], [10.132, 1.091, 21.042], [6.449, 6.503, 23.103], [4.698, 2.37, 22.81], [9.946, 6.505, 23.101], [6.448, 10.38, 24.578], [2.949, 10.382, 24.568], [8.456, 2.513, 12.944], [2.945, 2.692, 24.623], [8.272, 3.771, 19.71], [1.386, 0.115, 20.469], [4.527, 4.009, 19.73], [9.948, 2.691, 24.626], [9.018, 6.294, 18.321], [1.387, 5.725, 18.69], [5.789, 8.779, 16.735], [5.004, 5.931, 15.423], [8.396, 0.272, 19.293], [5.289, 9.917, 14.698], [2.791, 7.767, 14.617], [3.951, 7.289, 18.556], [8.82, 0.006, 12.522], [2.833, 9.56, 19.321], [8.972, 5.038, 13.534], [1.717, 3.123, 16.852], [9.152, 0.556, 15.787], [1.653, 9.38, 15.609], [7.651, 3.859, 16.923], [7.585, 9.384, 10.918]]}, "structure_after_r2SCAN": {"cell_angstrom": [10.5, 10.5, 30.0], "elements": "Si Si Si O O O O O Si O O O O O O O O O Si O Si O O O Si O O O O O Si O Si O O Si Si O Si Si Si O O O Si O O O Si O O Si O Si Si O O O O O O O O Si O O O Si Si O Si Si Hf O O Hf Hf O Hf O O O O O O Hf O Hf O Hf Hf O O Hf Hf O O O O Hf O O Hf O O O O Hf Hf Hf O Hf O O O O O Hf O O O O O Hf O Hf Hf O Hf O O O Hf O Hf O O O O O Hf O O O O O Cs O Pb O O O O Pb Cs Pb Pb Pb Pb", "tags": "101000110010010110110100101010110101100011110110011011010001100101011000122122212221121222221212122211121121112211112121112121221111222221211121111111111111111", "positions_angstrom": [[4.894, 8.03, 11.437], [5.356, 6.507, 5.99], [5.603, 1.474, 9.299], [4.18, 5.397, 5.829], [1.628, 4.806, 5.757], [1.114, 8.47, 7.924], [4.881, 2.287, 10.521], [4.796, 4.001, 12.547], [8.049, 5.33, 6.202], [6.78, 2.412, 8.654], [0.524, 1.677, 12.752], [6.089, 2.103, 6.138], [2.906, 4.525, 8.053], [3.219, 1.928, 12.574], [0.042, 10.028, 6.125], [0.156, 4.477, 12.058], [4.994, 6.584, 12.191], [6.75, 5.894, 5.396], [2.776, 5.614, 9.248], [7.003, 3.66, 14.513], [1.043, 8.726, 6.332], [5.517, 7.86, 9.926], [2.514, 9.02, 5.772], [9.442, 9.755, 8.458], [0.508, 1.869, 9.602], [4.476, 9.098, 7.676], [3.336, 8.388, 11.146], [7.927, 3.803, 6.71], [2.041, 10.116, 12.513], [8.487, 1.21, 6.907], [0.265, 4.691, 10.505], [1.765, 1.215, 10.426], [0.017, 8.71, 9.082], [0.829, 6.421, 14.687], [3.513, 2.834, 6.116], [1.899, 1.16, 12.042], [9.513, 1.376, 12.137], [0.571, 7.324, 5.671], [4.574, 1.642, 6.489], [4.758, 7.742, 8.51], [4.694, 2.45, 12.092], [9.664, 1.541, 10.503], [5.806, 9.035, 12.26], [5.854, 1.71, 12.958], [0.358, 5.767, 6.11], [0.791, 3.43, 9.634], [0.803, 9.151, 10.406], [5.62, 6.753, 7.572], [9.351, 6.058, 8.636], [1.352, 5.836, 10.01], [9.265, 5.016, 9.855], [4.083, 9.208, 6.095], [3.73, 5.089, 10.453], [1.977, 6.803, 13.648], [9.804, 0.37, 7.329], [9.576, 7.459, 9.404], [4.896, 7.964, 5.37], [0.142, 5.61, 7.731], [4.504, 1.344, 8.094], [6.207, 0.122, 9.83], [2.756, 5.514, 13.007], [0.369, 1.413, 8.034], [4.37, 0.25, 5.671], [4.019, 5.305, 12.012], [9.456, 5.36, 5.375], [1.197, 7.613, 12.461], [3.315, 7.041, 8.676], [1.841, 8.793, 11.593], [7.154, 2.235, 13.822], [8.207, 6.273, 7.522], [3.06, 4.377, 6.43], [7.349, 2.369, 7.118], [5.305, 1.719, 20.072], [10.549, 4.703, 24.299], [7.052, 7.51, 24.354], [8.765, 5.222, 19.852], [1.802, 8.661, 23.924], [10.551, 9.953, 24.3], [8.8, 3.411, 23.928], [1.022, 0.037, 18.403], [1.801, 7.192, 22.533], [1.799, 4.667, 22.341], [3.549, 4.704, 24.295], [8.892, 7.816, 19.449], [7.003, 0.79, 20.697], [3.551, 0.828, 22.825], [6.518, 8.692, 19.238], [8.803, 8.66, 23.928], [7.048, 2.261, 24.355], [7.05, 0.824, 22.83], [1.8, 3.412, 23.923], [8.798, 1.94, 22.542], [9.387, 8.335, 16.778], [3.551, 6.078, 22.825], [10.039, 1.722, 19.038], [5.309, 9.917, 22.342], [10.61, 5.563, 20.64], [3.552, 7.514, 24.35], [5.306, 4.668, 22.343], [5.301, 3.411, 23.925], [5.353, 0.778, 18.4], [9.688, 1.827, 17.038], [1.712, 4.481, 20.189], [8.801, 7.19, 22.539], [9.804, 4.388, 15.45], [7.355, 1.068, 14.943], [8.8, 4.664, 22.345], [5.39, 5.558, 19.74], [10.046, 6.253, 16.24], [10.432, 8.8, 18.454], [5.303, 7.192, 22.537], [10.548, 0.825, 22.828], [3.414, 5.932, 20.589], [1.19, 8.314, 19.978], [1.397, 7.724, 17.345], [7.056, 5.938, 20.778], [8.8, 9.915, 22.345], [7.955, 9.489, 20.309], [7.05, 4.702, 24.302], [6.962, 5.667, 18.382], [8.076, 6.381, 15.918], [1.212, 2.792, 19.356], [1.799, 9.917, 22.341], [2.656, 7.179, 18.933], [10.554, 7.513, 24.351], [5.003, 9.376, 18.003], [5.304, 8.661, 23.926], [1.798, 1.94, 22.534], [7.628, 7.434, 17.626], [3.952, 9.802, 16.315], [3.535, 1.0, 20.68], [10.655, 0.666, 20.744], [7.052, 6.075, 22.829], [5.301, 1.942, 22.536], [10.55, 6.076, 22.827], [7.051, 9.951, 24.304], [3.552, 9.954, 24.294], [8.473, 2.478, 12.811], [3.549, 2.264, 24.349], [8.826, 3.289, 19.479], [1.954, -0.26, 20.208], [5.119, 3.618, 19.539], [10.551, 2.263, 24.352], [9.604, 5.71, 18.071], [2.062, 5.308, 18.463], [6.373, 8.604, 16.595], [5.141, 5.774, 15.409], [8.96, -0.162, 18.887], [5.631, 9.752, 14.636], [3.073, 7.756, 14.369], [4.558, 6.924, 18.348], [8.935, -0.037, 12.566], [3.43, 9.152, 19.208], [8.927, 4.984, 13.38], [1.935, 3.071, 16.29], [9.34, 0.197, 15.512], [2.011, 9.248, 15.612], [8.063, 3.608, 16.706], [7.66, 9.395, 10.867]]}, "run_times": ["melt and quench of 2 cells with the learned potential PET-MAD, 64 runs (159 atoms): 3,173 to 6,071 s each on 4 vCPUs (AMD EPYC).", "r²SCAN relaxation, 127 runs (159 atoms): 117 to 1,198 s each on 16 vCPUs (AMD EPYC, Intel Xeon).", "HSE06 single point, 4 runs (159 atoms): 474 to 796 s each on 16 vCPUs (AMD EPYC, Intel Xeon)."]}